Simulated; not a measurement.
{"formula": "In2TeO6", "space_group": "P321", "property": "Pockels effect", "method": {"name": "r²SCAN perturbation theory for χ⁽²⁾, the Raman tensors, the Born charges and the vibrations at Γ, in a clamped cell at 0 K and at low optical frequency", "program": "The DFT code, with our own scripts for combining those by Veithen, Gonze and Ghosez's formula", "known_error": "In our tests on ten bulk crystals with gaps over 1.5 eV in r²SCAN, a main entry was typically 16% from the measured one and 0.6 to 1.3 times it, but three or four times off against films of AlN and GaN, and other entries were rougher."}, "notes": ["r is in Voigt's notation, with x along a and z along c. Symmetry gives the entries that aren't listed, and all change sign in the inverted crystal.", "Each largest value is over all polarisations of the light and directions of the field. The field's sense, which isn't given, is the one that makes r positive, and its parts' signs follow that.", "A field E changes the refractive index n by −n³rE/2.", "A direction in square brackets is a lattice vector's.", "The values leave out spin–orbit coupling.", "The remaining notes are on the crystal's structure and ground state.", "The gap of an oxide of Zn, Cd, In or tetravalent Sn in r²SCAN is often half the real one."], "values": {"largest_r_pm_per_V": 0.53, "largest_n3r_pm_per_V": 4.2, "largest_n3r_over_the_permittivity_along_the_field_pm_per_V": 0.37, "of_the_largest_r": {"light_polarised": "at θ = 49° from z and φ = −30° from x", "field": "along [110]", "electrons_part_pm_per_V": 0.04, "ions_part_pm_per_V": 0.49, "clamped_permittivity_along_the_field": 11.3, "vibrations_that_give_most": [{"frequency_cm-1": 312, "part_pm_per_V": 0.24, "kinetic_energy": "81% on O and 17% on Te"}, {"frequency_cm-1": 309, "part_pm_per_V": 0.12, "kinetic_energy": "81% on O and 17% on Te"}, {"frequency_cm-1": 449, "part_pm_per_V": 0.12, "kinetic_energy": "95% on O"}]}, "r_pm_per_V": {"r41": -0.45, "r11": 0.14}, "electrons_parts_pm_per_V": {"r41": 0.0, "r11": 0.07}, "ions_parts_pm_per_V": {"r41": -0.45, "r11": 0.07}, "refractive_indices_for_light_polarised": {"across c": 2.02, "along c": 1.97}}, "structure": {"cell": {"a": 8.923, "c": 4.845}, "sites": [["In", "3e", 0.3698, 0, 0], ["In", "3f", 0.7065, 0, 0.5], ["Te", "1a", 0, 0, 0], ["Te", "2d", "1/3", "2/3", 0.4913], ["O", "6g", 0.0864, 0.2059, 0.2194], ["O", "6g", 0.1285, 0.5887, 0.2677], ["O", "6g", 0.2206, 0.46, 0.7148]], "relaxed_in": "r²SCAN", "starting_structure": "a calculated one from the Materials Project"}, "ground_state": {"method": "r²SCAN", "program": "dft", "energy_above_hull_meV_per_atom": 0, "magnetic_order": "none"}, "notes_on_the_results": {"notes": ["The electrons' response keeps r²SCAN's own gap, which is about 2.1 eV on its k-mesh, though a mesh can miss the band edges. The cell is clamped, as above its acoustic resonances, so the part that a piezoelectric strain adds is left out.", "The product n³r is largest for about the same light and field as r.", "The ratio of n³r to the clamped permittivity along the field is largest for about the same light and field as r.", "The remaining notes are on the crystal's structure and ground state.", "An estimate puts this formula's other structure higher. It rests on a stored DFT result in the DFT code's r²SCAN+rVV10, shifted by a fit to the scale of the DFT code's r²SCAN. Only the shift depends on a structure that a learned potential relaxed."]}, "run_times": {"this_property": ["r²SCAN DFPT Raman tensors and χ⁽²⁾ with their ground state (27 atoms, 45 k-points, 112-point k-mesh for the density and further k-points of its own for the field's response): 9.3 min on 16 vCPUs (Intel Xeon).", "r²SCAN DFPT Γ-point phonons, permittivity and Born charges with their ground state (27 atoms, 45 k-points, further k-points of its own for the field's response): 2.2 min on 16 vCPUs (AMD EPYC).", "Together these used 3.1 vCPU-hours."]}}